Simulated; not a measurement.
{"formula": "RbDyMo2O8", "space_group": "P-3m1", "property": "band gap", "method": {"name": "HSE06, without phonons or spin–orbit coupling", "program": "our DFT code"}, "notes": ["Real 4f levels can lie within the gap, and absorb light below it.", "The remaining notes are on the crystal's structure and ground state.", "Dy is calculated as trivalent, with its 4f electrons held in the core, so their moment and levels are left out. Its PAW file is pslibrary's, regenerated with an added f projector that was set by agreement with VASP."], "structure": {"cell": {"a": 5.971, "c": 7.705}, "sites": [["Rb", "1a", 0, 0, 0], ["Dy", "1b", 0, 0, 0.5], ["Mo", "2d", "1/3", "2/3", 0.2455], ["O", "2d", "1/3", "2/3", 0.0222], ["O", "6i", 0.1703, 0.8297, 0.3201]], "relaxed_in": "r²SCAN", "starting_structure": "a calculated one from the Open Quantum Materials Database"}, "values": {"band_gap_eV": 5.55, "gap_type": "indirect, but nearly direct", "valence_top_at": "M", "conduction_bottom_at": "Γ", "least_direct_gap_eV": 5.57, "least_direct_gap_at": "Γ"}, "ground_state": {"method": "r²SCAN", "program": "our DFT code", "energy_above_hull_meV_per_atom": 33, "band_gap_eV": 4.48, "magnetic_order_without_4f_moments": "none"}, "notes_on_the_results": {"notes": ["The remaining notes are on the crystal's structure and ground state.", "The crystal lies 33 meV per atom above another structure of this formula, one from the Materials Project in space group Pbcn."], "on_the_method": {"known_error": "In our tests on 35 oxides of early transition metals to which it gave over 4 eV, HSE06's gap was always wider than the measured one, mostly an edge of absorption, by 1.0 eV on average."}}, "run_times": {"this_property": ["Our DFT code, HSE06 single point with band energies (12 atoms, 36 k-points, bands at 3 k-points): 70 s on 16 vCPUs (Intel Xeon)."]}}